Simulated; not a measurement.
{"formula": "TmRuGe", "space_group": "Pnma", "property": "optical response and colour of a metal", "method": {"name": "r²SCAN", "program": "our DFT code", "known_error": "In our tests on 21 metals, its reflectance near 633 nm missed the measured one by 4 percentage points in the median, but by 19 to 28 in copper, TiN and AuAl₂, and in an earlier test by 38 in VN."}, "notes": ["The spectrum is that of independent particles, without local fields or spin–orbit coupling. The free electrons' damping isn't calculated, but taken as 0.1 eV. The transitions between bands are smeared by 0.1 eV, and their lifetimes, which would smooth peaks and dips, are left out.", "A reflectance is a flat surface's at normal incidence, and the colour is that of its mirror reflection in daylight. They and ε are means over polarisations. The film is free-standing and has that mean ε, and the sunlight is AM1.5G. The sphere is far smaller than the wavelength, and a value for a range is a mean over photon energy.", "The 4f electrons of Tm are held in the core, so every transition from or to them is missing.", "The lowest plasmon is taken as the first energy at which ε₁ rises through zero with an ε₂ under 2, or under 5 if that zero is sharp. The strongest peak of energy loss can lie far higher. Over 8 eV ε₁ often grazes zero, so the plasmon can be many eV wide, and another zero could have counted. Its energy hasn't been tested against measurement.", "The remaining notes are on the crystal's structure and ground state.", "Tm is calculated as trivalent, with its 4f electrons held in the core, so their moment and levels are left out. Its PAW file is pslibrary's, regenerated with an added f projector that was set by agreement with VASP."], "caution": "The crystal's structure or ground state is in some doubt; see the notes after the results.", "values": {"unscreened_plasma_energy_of_free_electrons_eV": 3.12, "least_unscreened_plasma_energy_over_polarisations_eV": 2.19, "polarisation_of_plasmon_and_onset": "along b", "lowest_plasmon_eV": 17.6, "interband_onset_eV": null, "reflectance_percent": {"450 nm": 45, "550 nm": 47, "633 nm": 49, "650 nm": 51}, "permittivity_at_633_nm": {"ε1": 1.8, "ε2": 17}, "interband_ε2": {"0.5 eV": 45, "0.75 eV": 27, "1 eV": 22, "1.25 eV": 26, "1.5 eV": 21, "2 eV": 16, "3 eV": 14, "5 eV": 8.9}, "colour_CIELAB": {"L*": 74, "a*": 0, "b*": 2, "C*": 2}, "sunlight_absorbed_by_an_opaque_piece_percent": 49, "daylight_through_a_10_nm_film_percent": 28, "width_of_hyperbolic_range_eV": 0.0, "absorption_of_a_small_sphere_in_water_um2_per_um3": {"400 to 700 nm": 15, "700 to 1350 nm": 5.5}, "mean_interband_ε2_from_800_to_2500_nm": 26}, "structure": {"cell": {"a": 6.928, "b": 4.362, "c": 7.151}, "sites": [["Tm", "4c", 0.013, 0.25, 0.1928], ["Ru", "4c", 0.3448, 0.25, 0.9376], ["Ge", "4c", 0.2044, 0.25, 0.6069]], "relaxed_in": "r²SCAN", "starting_structure": "a calculated one from the Materials Project"}, "ground_state": {"method": "r²SCAN", "program": "our DFT code", "energy_above_hull_meV_per_atom": 0, "magnetic_order_without_4f_moments": "none"}, "notes_on_the_results": {"notes": ["The free electrons' plasma energy is 3.12 eV (2.2 along a, 3.9 along b and 3.1 along c). The plasmon is given for light polarised along b, where the crystal conducts best. That polarisation's ε₁ first rises through zero at 1.03 eV, but with an ε₂ of 18 that is too damped to count as a plasmon. The lowest zero that is sharp, or has little loss, is the plasmon at 17.60 eV.", "For light polarised along b, the ε₂ of the transitions between bands is already over 1 at 0.3 eV, the lowest energy that is looked at, so no onset is given. A clear window, in which it stays under 1 just above the plasmon, is looked for only where the plasmon lies under 5 eV.", "At 633 nm, by axis, ε is 1.5 + 13i along a, 5.0 + 18i along b and −1.3 + 20i along c. Depending on the polarisation, it reflects 45% along a, 48% along b and 55% along c, a contrast of 10 points.", "The absorption of a small sphere of it in water has no strong, clear peak between 0.5 and 5 eV, but rises to 46 μm² per μm³ by 5 eV. The sphere's plasmon needs ε₁ near −3.5 and a small ε₂.", "From 6.42 eV to 7.49 eV, ε₁ is negative for one polarisation and positive for another, and that is the widest of several such stretches. But to count as hyperbolic it has to be larger in size than ε₂ in both, and no such range is 0.05 eV wide. Within that stretch it comes nearest at 7.16 eV, where ε is 0.67 + 6.5i along a, 1.3 + 7.4i along b and −0.69 + 6.3i along c.", "The remaining notes are on the crystal's structure and ground state.", "Learned potentials relaxed some other structures of this formula and put them higher, and DFT didn't calculate them, so one may still be lower."]}, "run_times": {"this_property": ["Our DFT code, r²SCAN single point with independent-particle optics (12 atoms, 300 k-points, 104 empty bands): 49 min on 4 vCPUs (AMD EPYC)."]}}